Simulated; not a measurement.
{"formula": "Na3Ce2NpSe6", "space_group": "C2/m", "property": "magnetic ground state among collinear orders", "method": {"name": "r²SCAN+rVV10", "program": "dft", "known_error": "On compounds of Ce, Yb and the actinides in our tests, it told rightly whether a magnet has a net moment or is an antiferromagnet in 29 of 41, and gave moments to 30 of 43 that have no magnetic order."}, "notes": ["The moments are spins alone, and a site's is that within a sphere whose radius is about 0.4 of its atom's shortest bond.", "A label such as Se2 counts that element's sites, in the structure's order.", "The values with spin–orbit coupling rest on a further run, with no atom moved and the spins started along c. All the others leave it out. A small change in Ce's spin doesn't show that the coupling matters little.", "r²SCAN leaves the 4f electron of trivalent Ce at the Fermi level, which can make an insulator a metal. A partly filled 4f shell has several states in r²SCAN, and a calculation can end in one that is up to 0.1 eV per atom above the lowest.", "A partly filled 5f shell has several states in r²SCAN, and a calculation can end in one that is up to 0.1 eV per atom above the lowest, with another gap and another ranking of the magnetic orders.", "The moments on neptunium are the spins alone, without the orbital moment, which opposes the spin and is usually as large or larger. The real moments on neptunium, and their order, may be quite different, or they may vanish.", "r²SCAN puts the filled 5f levels of neptunium too high and the empty ones too low, so the real gap may be much wider than r²SCAN's.", "The moment on Ce is the spin alone, without the orbital moment, which opposes the spin and is usually larger."], "caution": "Some of these results are doubtful; see the notes after them.", "structure": {"cell": {"a": 7.406, "b": 12.854, "c": 7.272, "beta": 109.95}, "sites": [["Na", "2a", 0, 0, 0], ["Na", "4g", 0, 0.3331, 0], ["Ce", "4h", 0, 0.1666, 0.5], ["Np", "2d", 0, 0.5, 0.5], ["Se", "4i", 0.2497, 0, 0.7396], ["Se", "8j", 0.2445, 0.3349, 0.7395]], "relaxed_in": "r²SCAN+rVV10", "starting_structure": "a calculated one from the Alexandria database"}, "values": {"magnetic_order": "ferromagnetic", "kind_of_order_is_decided_in_this_method": false, "net_moment_μB_per_formula_unit": 6.0, "magnetisation_T": 0.21, "site_moments_μB": {"Ce": 1.03, "Np": 3.7, "Se2": -0.03}, "with_spin_orbit": {"sizes_of_spin_moments_μB": {"Ce": 1.02, "Np": 3.55}, "net_spin_moment_μB_per_formula_unit": 5.86}, "without_it_on_the_same_k_points": {"sizes_of_spin_moments_μB": {"Ce": 1.03, "Np": 3.7}, "net_spin_moment_μB_per_formula_unit": 6.0}, "list_of_orders": [{"order": "spins opposed in all of the Np–Np pairs at 7.27 Å, 2/3 at 7.41 Å, 3/4 of the Ce–Ce pairs at 7.27 Å and 1/3 of the Ce–Np pairs at 4.28 Å", "energy_meV_per_magnetic_atom": -42}, {"order": "spins opposed in none of the Np–Np pairs at 7.27 Å, 2/3 at 7.41 Å, half of the Ce–Ce pairs at 7.27 Å and 1/3 of the Ce–Np pairs at 4.28 Å", "energy_meV_per_magnetic_atom": -42}, {"order": "spins opposed in none of the Np–Np pairs at 7.27 Å, 2/3 at 7.41 Å, 1/4 of the Ce–Ce pairs at 7.27 Å and 1/3 of the Ce–Np pairs at 4.28 Å", "energy_meV_per_magnetic_atom": -42}, {"order": "Ce opposed to Np (spins opposed in none of the Np–Np pairs at 7.27 Å, none at 7.41 Å, none of the Ce–Ce pairs at 7.27 Å and all of the Ce–Np pairs at 4.28 Å)", "energy_meV_per_magnetic_atom": -37}, {"order": "parallel spins", "energy_meV_per_magnetic_atom": 0}]}, "ground_state": {"method": "r²SCAN+rVV10", "program": "dft", "energy_above_hull_meV_per_atom": 0}, "notes_on_the_results": {"notes": ["A run with spin–orbit coupling can settle in several states, so it was started both afresh and from the saved density of a run without the coupling. The start from the density gives the values with the coupling, since it ended 58 meV per Ce or Np atom below the fresh start, which had a gap of 0.66 eV. These starts can't rule out a still lower state. Each run that read the density was on the DFT code, and its time includes a repeat of the run that saved it.", "By their coarse meshes of k-points, the list's energies can be several meV off.", "The magnetic order is undecided, since the runs disagree on how the lowest states rank. One of them has a net moment of 2.0 μB per formula unit, and the values are for another.", "This is the lowest state found from 13 collinear starts. The list's distances and energies, per Ce or Np atom, are from rougher runs with fewer k-points, on the structure relaxed from parallel spins. With the full k-points, and relaxed only where that promised a gain, the best other state (spins opposed in none of the Np–Np pairs at 7.27 Å, 2/3 at 7.41 Å, 1/4 of Ce–Ce at 7.27 Å and 1/3 of Ce–Np at 4.28 Å) lies 2.8 meV per Ce or Np atom higher. The list leaves out further states, from −40 up.", "The rougher runs and the final ones disagree by far more than their k-points explain, so they probably reached different fillings of the orbitals. So the differences from parallel spins in the list aren't couplings of the spins, and the order is in doubt."]}}